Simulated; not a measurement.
{"material": "amorphous Ge₄₂P₈Se₃₁Te₁₉", "nominal_atomic_percent": {"Ge": 42.0, "P": 8.0, "Se": 31.0, "Te": 19.0}, "how_its_cells_were_made": "A learned potential (a NEP) cooled 6 melts of about 100 atoms (starting temperature 1200 K) at 0.7 K/ps, under 0.3 GPa, and another, PET-MAD, annealed them. VASP, in r²SCAN+rVV10 without spin, then relaxed each glass's atoms and volume at 0 K. The melts were cooled under a load, which was chosen to bring six trial glasses near their measured densities. So fast a quench leaves more disorder than a real glass has, and the composition may really crystallise or unmix.", "cell": "Number 2 of 6. One cell's values scatter about the glass's.", "atoms_in_the_cell": {"Ge": 42, "P": 8, "Se": 31, "Te": 19}, "structure": {"method": "A learned potential's quench, last relaxed in r²SCAN+rVV10 by our DFT code.", "cubic_cell_side_angstrom": 14.169, "positions_angstrom": {"Ge": [[7.06, 6.77, 13.84], [1.83, 0.72, 0.95], [13.24, 11.42, 12.98], [5.21, 9.19, 5.01], [3.04, 12.8, 8.77], [5.78, 9.94, 13.66], [11.91, 3.48, 13.45], [10.08, 5.71, 7.2], [4.82, 2.46, 1.42], [0.51, 5.11, 6.77], [8.09, 12.29, 6.21], [2.31, 5.91, 10.59], [13.19, 5.12, 9.7], [7.4, 0.15, 2.87], [1.53, 7.98, 4.8], [8.81, 9.67, 9.0], [12.09, 8.47, 6.2], [5.12, 7.39, 10.87], [2.07, 4.25, 4.84], [10.21, 9.52, 0.47], [13.57, 0.0, 4.69], [12.3, 2.38, 7.07], [8.27, 11.68, 11.85], [7.8, 6.85, 6.51], [1.58, 11.3, 4.18], [6.41, 0.82, 9.35], [9.4, 7.39, 3.26], [4.44, 12.57, 6.48], [10.35, 2.38, 10.43], [13.12, 7.3, 12.94], [9.84, 14.04, 5.6], [2.59, 7.65, 0.52], [11.18, 14.01, 14.12], [7.61, 2.8, 7.69], [4.08, 13.4, 11.98], [3.02, 10.81, 2.11], [13.76, 9.58, 1.66], [11.98, 11.83, 3.17], [1.75, 10.45, 10.96], [7.32, 4.28, 3.01], [4.51, 0.8, 5.27], [4.58, 6.13, 7.99]], "P": [[1.57, 9.98, 0.47], [12.46, 4.65, 7.45], [13.71, 10.14, 3.92], [12.16, 10.97, 0.81], [12.72, 2.79, 10.28], [9.95, 1.78, 7.07], [6.92, 9.78, 11.56], [1.37, 11.63, 13.22]], "Se": [[3.8, 0.72, 2.81], [9.84, 0.61, 3.39], [6.62, 4.66, 6.45], [4.28, 5.1, 11.54], [3.73, 8.63, 2.69], [4.14, 11.33, 10.44], [0.82, 12.26, 9.45], [6.45, 12.74, 8.02], [0.19, 7.54, 7.02], [8.35, 8.1, 11.99], [9.46, 10.45, 6.72], [1.1, 6.24, 12.65], [9.94, 11.59, 10.22], [12.38, 13.4, 12.08], [6.71, 1.62, 4.79], [9.89, 0.5, 8.99], [3.52, 1.97, 13.67], [12.01, 12.95, 6.05], [7.18, 7.22, 4.17], [13.43, 1.22, 8.86], [2.65, 9.96, 5.89], [10.05, 1.96, 12.83], [13.49, 13.68, 2.42], [2.97, 7.83, 9.4], [1.5, 13.34, 5.43], [1.42, 4.28, 9.07], [13.45, 2.33, 5.0], [6.92, 8.73, 1.13], [10.02, 9.64, 2.98], [3.91, 8.69, 12.79], [13.13, 7.3, 1.19]], "Te": [[12.49, 9.36, 11.49], [4.88, 12.1, 0.71], [5.99, 8.48, 7.71], [3.72, 1.05, 9.85], [7.35, 2.3, 0.96], [0.9, 3.3, 1.22], [6.58, 11.62, 4.2], [9.12, 5.75, 1.24], [10.94, 7.79, 8.7], [11.12, 5.67, 12.23], [3.18, 2.6, 6.63], [6.86, 13.94, 11.9], [3.65, 6.38, 5.46], [14.13, 2.59, 12.43], [4.74, 4.87, 2.23], [11.28, 6.25, 4.68], [12.34, 3.39, 1.81], [8.65, 4.22, 9.79], [9.03, 12.07, 0.15]]}}, "density": {"method": "The volume that VASP's r²SCAN+rVV10 gave after the learned potential's quench.", "known_error": "It was about 4% under the measured density in 32 chalcogenide glasses and films.", "g_per_cm3": 4.77}, "thermal_conductivity": {"method": "Calculated by the harmonic theory of Allen and Feldman, in r²SCAN+rVV10 without spin, by our plane-wave PAW DFT code. That relaxed the cell's atoms again at its volume, to 0.003 eV/Å, and found its force constants by perturbation theory, at 300 eV and Γ. They were interpolated to 4×4×4 wavevectors, with the long-ranged forces of the Born charges. A mode's diffusivity sums its couplings to the others by the heat flux, and we gave that sum's delta function a Gaussian's standard deviation of 0.4 meV, which is four spacings of the lower half of the modes. The modes have Bose–Einstein statistics, and the structure is frozen at every temperature. Anharmonicity, the long free paths of sound waves, any electrons' heat and a film's interfaces are left out.", "known_error": "It usually reads low, and it failed its check on changes. For about 35 chalcogenide glasses and films at room temperature, it gave a median of about 0.75 of the measured value, and 0.6 to 1.15 for eight in ten. Most bulk selenides read about 0.7, as did Ge₂Sb₂Te₅, the best-measured film, while one laboratory's films and two Te-rich glasses mostly read high. It followed the changes among bulk Ge–Ga–Se glasses, but among like tellurides it did worse than assuming none. Other temperatures are unchecked, and many such glasses soften or crystallise below 600 K.", "at_300_k_w_per_m_k": 0.171, "along_x_y_and_z_at_300_k_w_per_m_k": [0.185, 0.152, 0.175], "by_temperature_w_per_m_k": {"100 K": 0.154, "150 K": 0.164, "200 K": 0.168, "250 K": 0.17, "300 K": 0.171, "400 K": 0.172, "500 K": 0.172, "600 K": 0.173}}, "dielectric_response": {"method": "Perturbation theory in r²SCAN+rVV10 by our DFT code, on one shifted k-point, with the ions' part from the harmonic modes at Γ. One soft mode can dominate that part in a cell.", "known_error": "These weren't checked against measurements, and defect levels in a quenched cell's gap can inflate them. In 99 chalcogenide cells the electronic constant was a median 6% above that of a method in VASP, and the static one 9%. In this cell, the program warned that the k-points may be too few for this response.", "electronic_dielectric_constant": 12.6, "static_dielectric_constant": 21.2, "mean_born_charges_e": {"Ge": 2.31, "P": -1.02, "Se": -1.96, "Te": -1.47}}, "run_times": ["r²SCAN+rVV10 relaxation, perturbation theory with a field and Allen–Feldman sums in our DFT code (100 atoms): 805 s on 16 vCPUs (AMD EPYC)."]}